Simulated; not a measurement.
{"material": "amorphous SiO₂/largely crystalline HfO₂ with an oxide layer of 75% Ca and 25% Sc", "family": "dipole layers between amorphous silica and largely crystalline hafnia", "design": {"dopant": "Ca", "codopant": "Sc", "share": 25}, "added_cations_1e14_per_cm2": {"Ca": 5.44, "Sc": 1.81}, "method": "Learned potentials made this structure. NEP89 quenched the two films, and PET-MAD relaxed them, and then, with every mass set to 25 u, melted the middle of the stack at 5000 K, held it at 3200 K for 4.5 ps, cooled it to 1400 K in 9 ps and then to 100 K, and relaxed it. r²SCAN at 500 eV (PAW, Γ point, dipole correction) then relaxed it for up to 12 steps, towards 0.12 eV/Å. Atoms tagged 0 stayed where the potentials put them, and those tagged 2 moved as one body. The undoped stacks' and crystalline oxides' values were calculated beforehand in the DFT code, with the same PAW files. A threshold shift is the vacuum step of a blank, which is the same stack with a layer of HfO₂, less this stack's.", "check_against_measurements": "This method missed its check: for six elements, differences between mean shifts were 0.32 V off, where 0.25 was allowed and predicting no change gives 0.44. That supports a large change's direction, and not its size. The other quantities are unchecked. No measured shift was compared for Ca. Measured with Sc alone, in other stacks: −0.05 V for a whole film of its oxide, with fixed charge taken out (Adachi et al., ECS Transactions 11(4), 157, 2007).", "limits": "There is no silicon channel, gate metal or fixed charge, and the layer was put at the interface by hand. The potentials have no explicit long-range electrostatics. PET-MAD's energies favour large dipoles more than r²SCAN's do, so it probably exaggerates differences between layers. The slab's free faces can set its gap. The melt's height is fixed by an assumed volume for each oxide, which the added thickness mostly repeats.", "note": "This is one small glass. Its step scatters from glass to glass by 0.6 to 1.2 V, depending on the layer, so only the mean of many is a prediction. A state's shares are as the DFT code divides it among the atoms, and another division would give other shares.", "zero_of_the_shifts": "The blank only adds HfO₂ to HfO₂, which should shift nothing, yet its vacuum step lies 0.26 ± 0.05 V from that of the stack with no layer, for an unknown cause. So the zero of these shifts is unsure by about that much, and those from the blank were mostly more negative than the measured ones.", "threshold_shift_of_all_cells_V": {"mean": -0.64, "standard_error": 0.078, "cells": 128, "mean_from_the_stack_with_no_layer": -0.376}, "r2SCAN": {"vacuum_step_hafnia_less_silica_eV": -0.352, "slab_gap_eV": 3.32, "highest_filled_state_shares": {"O": 0.94, "Si": 0.01, "Hf": 0.04, "Sc": 0.0, "Ca": 0.02}, "lowest_empty_state_shares": {"O": 0.49, "Si": 0.41, "Hf": 0.0, "Sc": 0.08, "Ca": 0.02}, "threshold_shift_V": -1.076, "largest_force_left_eV_per_angstrom": 0.083, "dopants": {"Ca": {"effective_coordination_number": 4.73, "oxygen_bond_angstrom": 2.306, "share_of_its_oxygens_on_Si": 0.68, "share_of_its_oxygens_on_Hf": 0.45}, "Sc": {"effective_coordination_number": 4.58, "oxygen_bond_angstrom": 2.067, "share_of_its_oxygens_on_Si": 0.7, "share_of_its_oxygens_on_Hf": 0.3}}, "Si_O_Si_bridges": 39, "oxygens_on_one_Si": 17, "O_O_bonds": 0}, "structure_from_the_learned_potentials": {"cell_angstrom": [10.5, 10.5, 29.0], "elements": "O Si Si Si O O O Si O O O Si Si O Si O Si Si Si O Si O O Si O O O Si Si O O O O O Si O O Si O O Si O O O O Si O O Si O O O O Si O Si O O O Si Si O O Si O O O O O O O O O O O O O O O Hf O O O Hf O O O Hf O O Hf O Hf O O O O Hf O O O Hf O O Hf O O Hf Hf Hf O O O Hf O Hf O O O O O Hf Hf Hf Hf O O O Hf Hf O O Hf O O O Hf Hf Hf O Hf O O O Sc O Ca O O Ca Ca O O O Sc Ca O Ca O Ca O", "tags": "00111100000110111001000110100110001110100111110011010100111110001101111012212111111212121221211121122221122121122121221212122111122212221121222111111111111111111", "positions_angstrom": [[3.377, 3.662, 6.047], [4.443, 4.417, 7.03], [6.966, 6.323, 9.201], [2.916, 0.814, 13.9], [10.185, 9.727, 11.546], [1.154, 7.823, 12.38], [4.053, 10.207, 8.495], [3.452, 9.07, 7.492], [10.32, 10.194, 5.86], [0.429, 7.787, 7.143], [9.6, 4.135, 7.358], [4.184, 6.62, 15.789], [3.683, 10.471, 10.149], [0.727, 4.237, 5.403], [7.741, 7.491, 11.661], [3.092, 1.497, 10.248], [0.978, 8.813, 11.099], [1.226, 7.245, 8.492], [0.24, 4.218, 8.477], [4.337, 7.064, 14.252], [5.361, 7.169, 6.975], [0.87, 9.965, 8.315], [9.397, 2.346, 5.369], [8.659, 10.252, 11.072], [0.577, 1.338, 10.223], [4.699, 8.564, 6.588], [9.418, 3.219, 12.364], [9.644, 3.925, 5.771], [10.428, 0.563, 8.99], [2.417, 9.514, 10.712], [8.984, 0.001, 9.491], [4.219, 6.012, 6.908], [7.773, 5.666, 8.002], [6.551, 6.678, 5.983], [1.801, 1.799, 11.187], [7.076, 3.925, 17.842], [10.062, 3.927, 9.9], [0.819, 9.331, 6.815], [3.331, 9.778, 13.862], [2.749, 7.837, 8.33], [1.814, 3.294, 6.249], [7.593, 9.041, 11.279], [1.878, 1.108, 12.638], [2.122, 1.302, 15.32], [2.612, 6.498, 16.118], [6.214, 8.788, 16.304], [6.019, 4.172, 6.638], [0.948, 5.666, 8.588], [8.512, 3.347, 13.749], [5.342, 2.819, 10.804], [9.992, 1.498, 7.737], [0.208, 1.43, 17.722], [1.41, 1.772, 5.839], [5.122, 3.93, 9.787], [2.364, 9.515, 6.364], [7.235, 5.285, 6.493], [6.377, 6.988, 12.285], [1.524, 3.369, 11.464], [0.592, 7.842, 9.858], [0.008, 3.996, 11.476], [10.461, 6.766, 12.954], [4.112, 3.984, 8.555], [5.928, 7.349, 8.503], [10.37, 1.303, 6.155], [8.069, 6.76, 10.241], [9.275, 2.462, 14.908], [1.483, 3.366, 7.847], [7.828, 0.92, 11.79], [4.914, 10.382, 11.188], [0.206, 5.475, 12.035], [6.019, 5.198, 9.925], [8.346, 4.826, 5.376], [8.864, 10.308, 16.365], [3.486, 5.276, 21.813], [10.485, 0.025, 21.81], [8.852, 1.366, 19.885], [6.985, 7.804, 21.623], [4.957, 7.787, 16.699], [3.566, 1.323, 17.792], [3.597, 7.801, 19.516], [5.336, 6.55, 19.962], [1.748, 1.474, 19.964], [6.992, 1.171, 18.049], [10.486, 3.802, 23.199], [1.7, 7.092, 19.992], [8.734, 2.509, 23.57], [5.278, 3.8, 19.704], [1.735, 1.139, 22.093], [3.187, 9.356, 18.299], [5.234, 7.761, 23.578], [3.486, 3.801, 23.196], [0.285, 9.504, 18.514], [5.237, 1.138, 22.093], [7.076, 6.419, 18.0], [3.484, 6.21, 18.374], [8.794, 3.842, 19.77], [3.484, 2.55, 21.609], [8.86, 0.002, 18.294], [5.178, 1.323, 19.913], [1.739, 4.949, 23.63], [3.485, 0.023, 21.807], [8.735, 6.394, 22.11], [1.735, 2.508, 23.564], [1.15, 9.281, 15.992], [1.812, 5.15, 17.529], [8.736, 10.205, 23.627], [10.486, 5.278, 21.817], [6.97, 7.846, 19.475], [10.484, 9.058, 23.205], [1.746, 10.446, 17.346], [5.553, 10.285, 16.155], [5.235, 2.507, 23.565], [10.478, 2.554, 21.612], [8.724, 5.178, 18.31], [5.236, 4.948, 23.628], [10.386, 7.812, 19.495], [10.476, 7.805, 21.624], [8.733, 7.762, 23.585], [7.124, 8.213, 15.135], [6.984, 2.552, 21.61], [5.299, 9.07, 19.679], [8.735, 1.142, 22.095], [7.021, 2.661, 19.464], [5.238, 6.39, 22.106], [6.987, 3.801, 23.198], [8.74, 6.517, 19.964], [6.964, 9.056, 17.765], [1.711, 3.988, 19.351], [5.116, 0.045, 18.289], [3.486, 9.057, 23.202], [6.987, 5.277, 21.815], [1.737, 10.204, 23.624], [0.107, 2.711, 19.429], [5.234, 10.204, 23.625], [1.733, 7.762, 23.577], [8.737, 4.95, 23.631], [5.307, 5.183, 18.236], [3.432, 2.681, 19.41], [6.986, 9.056, 23.204], [3.66, 3.898, 17.764], [1.736, 6.391, 22.107], [6.986, 0.024, 21.81], [3.483, 7.802, 21.622], [10.326, 6.58, 17.845], [0.375, 2.608, 16.008], [7.024, 2.602, 13.665], [2.132, 8.03, 14.489], [0.197, 6.813, 14.507], [10.273, 3.966, 17.617], [9.614, 8.218, 15.862], [7.394, 1.248, 15.635], [1.761, 3.978, 15.936], [4.287, 1.732, 13.726], [5.073, 5.267, 16.057], [5.976, 1.575, 12.253], [5.053, 8.729, 12.883], [8.987, 7.348, 12.656], [6.628, 6.081, 14.327], [8.631, 9.021, 19.662], [3.768, 2.968, 15.751], [8.359, 4.852, 14.208]]}, "structure_after_r2SCAN": {"cell_angstrom": [10.5, 10.5, 29.0], "elements": "O Si Si Si O O O Si O O O Si Si O Si O Si Si Si O Si O O Si O O O Si Si O O O O O Si O O Si O O Si O O O O Si O O Si O O O O Si O Si O O O Si Si O O Si O O O O O O O O O O O O O O O Hf O O O Hf O O O Hf O O Hf O Hf O O O O Hf O O O Hf O O Hf O O Hf Hf Hf O O O Hf O Hf O O O O O Hf Hf Hf Hf O O O Hf Hf O O Hf O O O Hf Hf Hf O Hf O O O Sc O Ca O O Ca Ca O O O Sc Ca O Ca O Ca O", "tags": "00111100000110111001000110100110001110100111110011010100111110001101111012212111111212121221211121122221122121122121221212122111122212221121222111111111111111111", "positions_angstrom": [[3.377, 3.662, 6.047], [4.443, 4.417, 7.03], [6.978, 6.332, 9.201], [3.152, 0.628, 13.795], [10.322, 9.694, 11.588], [1.34, 7.752, 12.335], [4.053, 10.207, 8.495], [3.452, 9.07, 7.492], [10.32, 10.194, 5.86], [0.429, 7.787, 7.143], [9.6, 4.135, 7.358], [4.634, 6.444, 15.794], [3.796, 10.438, 10.146], [0.727, 4.237, 5.403], [7.936, 7.392, 11.652], [3.214, 1.463, 10.237], [1.103, 8.785, 11.103], [1.226, 7.245, 8.492], [0.24, 4.218, 8.477], [4.76, 6.998, 14.284], [5.361, 7.169, 6.975], [0.87, 9.965, 8.315], [9.397, 2.346, 5.369], [8.79, 10.19, 11.145], [0.669, 1.283, 10.213], [4.699, 8.564, 6.588], [9.627, 3.085, 12.343], [9.644, 3.925, 5.771], [10.428, 0.563, 8.99], [2.522, 9.492, 10.691], [9.028, -0.032, 9.551], [4.219, 6.012, 6.908], [7.773, 5.666, 8.002], [6.551, 6.678, 5.983], [1.918, 1.732, 11.162], [7.633, 3.648, 17.768], [10.108, 3.857, 9.896], [0.819, 9.331, 6.815], [3.514, 9.59, 13.643], [2.749, 7.837, 8.33], [1.814, 3.294, 6.249], [7.743, 8.971, 11.411], [2.056, 1.065, 12.624], [2.492, 1.065, 15.267], [3.057, 6.271, 16.083], [6.753, 8.515, 16.261], [6.019, 4.172, 6.638], [0.948, 5.666, 8.588], [8.817, 3.214, 13.787], [5.456, 2.832, 10.808], [9.992, 1.498, 7.737], [0.736, 1.167, 17.668], [1.41, 1.772, 5.839], [5.149, 3.922, 9.781], [2.364, 9.515, 6.364], [7.235, 5.285, 6.493], [6.593, 6.833, 12.262], [1.673, 3.308, 11.392], [0.627, 7.848, 9.865], [0.155, 3.907, 11.438], [10.688, 6.652, 12.897], [4.112, 3.984, 8.555], [5.928, 7.349, 8.503], [10.37, 1.303, 6.155], [8.151, 6.782, 10.163], [9.651, 2.304, 14.876], [1.483, 3.366, 7.847], [7.977, 0.857, 11.86], [5.071, 10.332, 11.117], [0.406, 5.396, 11.934], [6.017, 5.213, 9.915], [8.346, 4.826, 5.376], [9.419, 10.083, 16.31], [4.074, 4.973, 21.737], [11.073, -0.278, 21.734], [9.42, 1.08, 19.82], [7.573, 7.5, 21.547], [5.481, 7.552, 16.717], [4.118, 1.039, 17.686], [4.161, 7.508, 19.444], [5.905, 6.251, 19.875], [2.322, 1.174, 19.872], [7.545, 0.901, 17.983], [11.074, 3.499, 23.123], [2.274, 6.786, 19.908], [9.322, 2.205, 23.494], [5.842, 3.513, 19.63], [2.323, 0.835, 22.017], [3.728, 9.094, 18.282], [5.822, 7.457, 23.503], [4.074, 3.497, 23.12], [0.833, 9.233, 18.476], [5.825, 0.834, 22.017], [7.646, 6.156, 17.916], [4.045, 5.93, 18.284], [9.347, 3.56, 19.704], [4.072, 2.246, 21.534], [9.41, -0.266, 18.247], [5.737, 1.023, 19.83], [2.327, 4.645, 23.554], [4.073, -0.281, 21.731], [9.323, 6.091, 22.034], [2.323, 2.205, 23.488], [1.702, 8.993, 15.989], [2.329, 4.885, 17.486], [9.324, 9.902, 23.551], [11.074, 4.975, 21.742], [7.532, 7.559, 19.407], [11.072, 8.754, 23.13], [2.276, 10.184, 17.324], [6.098, 10.004, 16.048], [5.823, 2.204, 23.489], [11.066, 2.25, 21.536], [9.276, 4.898, 18.247], [5.824, 4.644, 23.553], [10.961, 7.524, 19.433], [11.064, 7.501, 21.548], [9.321, 7.458, 23.509], [7.699, 7.894, 15.153], [7.572, 2.248, 21.534], [5.863, 8.776, 19.624], [9.323, 0.838, 22.02], [7.58, 2.385, 19.394], [5.826, 6.086, 22.031], [7.575, 3.497, 23.122], [9.322, 6.227, 19.889], [7.496, 8.812, 17.715], [2.278, 3.695, 19.286], [5.654, -0.257, 18.237], [4.074, 8.753, 23.126], [7.575, 4.973, 21.739], [2.325, 9.9, 23.548], [0.672, 2.426, 19.374], [5.822, 9.9, 23.549], [2.321, 7.458, 23.501], [9.325, 4.646, 23.555], [5.86, 4.899, 18.157], [4.0, 2.388, 19.329], [7.574, 8.752, 23.129], [4.232, 3.611, 17.695], [2.324, 6.087, 22.031], [7.574, -0.28, 21.734], [4.071, 7.498, 21.546], [10.906, 6.296, 17.78], [0.826, 2.37, 15.956], [7.289, 2.539, 13.741], [2.519, 7.751, 14.407], [0.529, 6.615, 14.429], [10.821, 3.692, 17.567], [10.1, 7.962, 15.914], [7.894, 0.992, 15.612], [2.273, 3.701, 15.904], [4.548, 1.514, 13.616], [5.53, 5.079, 15.974], [6.157, 1.581, 12.266], [5.336, 8.651, 12.778], [9.207, 7.208, 12.599], [7.0, 5.896, 14.27], [9.195, 8.723, 19.576], [4.249, 2.668, 15.705], [8.775, 4.729, 14.218]]}, "run_times": ["melt and quench of 2 cells with the learned potential PET-MAD, 64 runs (161 atoms): 2,062 to 7,058 s each on 4 vCPUs (AMD EPYC, Intel Xeon).", "r²SCAN relaxation, 128 runs (161 atoms): 92 to 856 s each on 16 vCPUs (AMD EPYC, Intel Xeon).", "HSE06 single point, 4 runs (161 atoms): 427 to 442 s each on 16 vCPUs (AMD EPYC)."]}